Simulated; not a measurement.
{"formula": "HfZrIn", "space_group": "I4mm", "property": "relaxed structure and formation energy", "method": {"name": "r²SCAN", "program": "dft", "known_error": "On alloys and other crystals with few anions or none in our tests, it missed measured formation enthalpies by 0.05 eV per atom and volumes by 1.5% on average. Its competing phases and elements may have used any of our builds. Put on one zero, their energies agreed within 0.13 meV per atom in nine of ten, but about one magnetic run in fifty ended in another state."}, "notes": ["A learned potential took the relaxation's first steps, and DFT finished it. No distortion of lower symmetry was looked for, except any that an order of spins or orbitals brings, so the crystal may be unstable against one.", "The values with spin–orbit coupling rest on a further run, with no atom moved. All the others leave it out.", "The hull is built from a list of measured and predicted phases of these elements, in the same method. Most of those were relaxed by a learned potential and then loosely by DFT, which in a few left the potential's cell as it was.", "In our tests the cohesive energies of 22 transition metals missed by 0.4 eV per atom on average, and a compound carries its elements' errors in proportion.", "The states at the Fermi level are averaged over about 0.1 eV.", "The formation energy is relative to hcp Hf, ω-Zr (lower in r²SCAN than its usual form) and tetragonal In.", "Our list of phases has no other structure of this formula, so none was compared."], "values": {"formation_energy_eV_per_atom": -0.256, "energy_above_hull_meV_per_atom": 41, "cohesive_energy_eV_per_atom": 5.07, "band_gap_eV": 0.0, "states_at_fermi_level_per_eV_per_atom": 0.44, "unenhanced_sommerfeld_coefficient_mJ_per_K2_per_mol_of_atoms": 1.04, "density_g_per_cm3": 9.51, "volume_Å3_per_atom": 22.38, "magnetic_order": "none", "formation_energy_with_spin_orbit_eV_per_atom": -0.261, "band_gap_with_spin_orbit_eV": 0.0, "states_at_fermi_level_with_spin_orbit_per_eV_per_atom": 0.45, "dimensions_of_bonding": 3, "is_polar": true, "nearest_neighbours_Å": {"Hf–In": 3.05, "Zr–In": 3.08}, "neighbours": {"Hf": "4 In at 3.05 Å, 5 Zr (4 at 3.09 and 1 at 3.61 Å) and 4 Hf at 3.51 Å", "Zr": "5 In (4 at 3.08 and 1 at 3.62 Å), 5 Hf (4 at 3.09 and 1 at 3.61 Å) and 4 Zr at 3.51 Å", "In": "4 Hf at 3.05 Å, 5 Zr (4 at 3.08 and 1 at 3.62 Å) and 4 In at 3.51 Å"}, "lowest_mixture_of_other_formulas": [{"formula": "Hf3In", "space_group": "I4/mmm", "share_of_atoms": 0.444, "formation_energy_eV_per_atom": -0.185, "structure_is_by_analogy": true}, {"formula": "Zr5In3", "space_group": "I4/mcm", "share_of_atoms": 0.444, "formation_energy_eV_per_atom": -0.375, "structure_is_by_analogy": true}, {"formula": "ZrIn", "space_group": "P4/mmm", "share_of_atoms": 0.111, "formation_energy_eV_per_atom": -0.434, "structure_is_from": "the Materials Project"}], "energy_above_that_mixture_meV_per_atom": 41}, "structure": {"cell": {"a": 3.51, "c": 10.898}, "sites": [["Hf", "2a", 0, 0, 0], ["Zr", "2a", 0, 0, 0.331], ["In", "2a", 0, 0, 0.6631]], "relaxed_in": "r²SCAN", "before_relaxation": {"source": "a calculated one from the Alexandria database", "space_group": "I4mm", "cell": {"a": 3.541, "c": 10.808}, "sites": [["Hf", "2a", 0, 0, 0], ["Zr", "2a", 0, 0, 0.332], ["In", "2a", 0, 0, 0.6641]]}}, "notes_on_the_results": {"notes": ["No lower state came from starting with parallel or opposed spins."]}, "run_times": {"relaxation_and_ground_state": ["The learned potential PET-MAD, first guess at the structure, which DFT may not use (3 atoms): 13 s on 4 vCPUs (AMD EPYC).", "r²SCAN single point, 9 runs: from 7 s (3 atoms, 512 k-points, light settings) to 31 s (6 atoms, 288 k-points, spin-polarised, light settings) on 4 vCPUs (AMD EPYC), summing to 2.2 min.", "r²SCAN relaxation (3 atoms, 576 k-points, 5 steps): 13 s on 4 vCPUs (AMD EPYC).", "r²SCAN relaxation (3 atoms, 3,200 k-points, 5 steps): 14 s on 16 vCPUs (AMD EPYC).", "r²SCAN single point with band energies (3 atoms, 800 k-points, bands at 283 k-points): 19 s on 4 vCPUs (AMD EPYC).", "r²SCAN single point with density of states (3 atoms, 2,048 k-points): 17 s on 4 vCPUs (AMD EPYC).", "r²SCAN+SOC single point with density of states (3 atoms, 2,048 k-points): 21 s on 16 vCPUs (AMD EPYC).", "Together these used 22 vCPU-minutes."]}}